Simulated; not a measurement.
{"material": "Ir(111) on Sr₂TiO₄(001) (K₂NiF₄ structure)", "family": "metal films on oxides and halides", "design": {"metal": "Ir(111)", "substrate": "Sr2TiO4(001)"}, "interface": "Ir(111) on Sr₂TiO₄(001) (K₂NiF₄ structure)", "metal_structure": "fcc", "model": "A clean film on a clean face, at 0 K. It is strained to a common cell with at least six of its atoms to a layer, and never to a smaller one or a multiple of that, even where the two lattices match, so it usually meets the face at many different sites. The work of adhesion is the work to part them, or twice the metal's surface energy if that is less. The contact angle follows from it by the Young–Dupré equation.", "method": "r²SCAN+rVV10 with PAW at 450 eV, in the DFT code. The learned potential PET-MAD searched for the face's reconstruction and the film's placing, and DFT relaxed the lowest that it found, with the ceramic's lower half held and the film's outer layers rigid. There is no dipole correction. Each material's crystal and surface energy, and an insulator's band edges, were calculated once beforehand, and aren't among this design's timed runs.", "check_against_measurements": {"summary": "The work of adhesion was compared with published wetting, mostly read at second hand (Harding 1970, Ogino 1973, Li 1992, Gladkikh 2015, and others). Nearly all is of liquid drops, whose works were divided by 0.78, the median ratio of the liquids' measured tensions to the calculated surface energies. On 46 pairs, changes were 0.73 J/m² off, against 0.84 for predicting none, but changes of substrate alone were no better than predicting none, and Fe, Co and Ni on silica came out about 1 J/m² too low. So the least change is supported only for a change of metal. A single contact angle, fitted to all pairs, does better, at 0.60. Pairs that reacted in the laboratory were left out, though some are allowed here, such as Ti on MgO. The angle was not scored, and the height and the barrier are unchecked. Three pairs that were found later, on Y₂O₃ and BaTiO₃, were missed by 0.4 to 0.6 J/m², and leave those figures nearly as they are. Only 16 of the listed crystals were compared, so the rest are unchecked, as are films of Sb, Bi and compounds.", "properties": {"work of adhesion": {"bar": "missed, with an error in a change of 0.73 J/m² where at most 0.45 was allowed, and 73% of signs right where 80% were needed", "least_change_taken_as_resolved": "0.8 J/m²"}}, "failed": {"a work of adhesion's change between two substrates": "an error in a change of 0.68 J/m², against a bar of 0.45 and 0.60 for predicting no change"}}, "warnings": ["There is no Hubbard U, and no spin unless the metal is a magnet, so electrons that pass to the oxide's cations are poorly described."], "caution": "Some of these results are doubtful; see the notes after them.", "work_of_adhesion_J_per_m2": 1.1, "work_to_part_J_per_m2": 1.1, "work_to_part_before_sides_relax_J_per_m2": 1.57, "work_to_part_by_PET_MAD_J_per_m2": 0.81, "given_back_as_sides_relax_J_per_m2": {"film": 0.16, "ceramic": 0.31}, "contact_angle_degrees": 128, "metal_surface_energy_J_per_m2": 2.91, "ceramic_surface_energy_mean_of_both_faces_J_per_m2": 0.91, "first_layer_above_highest_ceramic_atom_angstrom": 2.33, "first_layer_to_nearest_ceramic_atom": {"Ir–O": {"least_angstrom": 1.94, "mean_angstrom": 3.31, "film_atoms": 12, "film_atoms_near_the_least": 1, "near_means_within_angstrom": 0.35}, "Ir–Sr": {"least_angstrom": 3.12, "mean_angstrom": 3.47, "film_atoms": 12, "film_atoms_near_the_least": 6, "near_means_within_angstrom": 0.35}, "Ir–Ti": {"least_angstrom": 4.77, "mean_angstrom": 5.18, "film_atoms": 12, "film_atoms_near_the_least": 4, "near_means_within_angstrom": 0.35}}, "in_the_top_angstrom_of_a_cell_of_the_bare_face": "1 O and 1 Sr", "area_angstrom2": 75.1, "film_principal_strains": [0.0106, -0.0276], "angle_as_laid_between_film_shortest_in_plane_bond_and_face_shortest_repeat_degrees": 14.0, "k_mesh": [5, 2, 1], "electron_barrier_with_HSE06_edges_eV": 1.78, "ceramic_HSE06_gap_on_its_mesh_eV": 3.54, "barrier_range_over_the_middle_atoms_eV": 1.46, "barrier_definition": "The bulk's HSE06 conduction edge, lined up on the electrostatic potential at the slab's middle atoms, less the slab's r²SCAN+rVV10 Fermi level. The range is the span of those atoms' line-ups. That span is between single sites of a thin, relaxed slab, and isn't the mean's error. In 173 test designs the innermost atoms alone moved the mean by at most about 0.25 eV.", "bulk_HSE06_and_r2SCAN_edges_seconds_on_16_CPUs": 85, "crystals": ["Sr₂TiO₄ is indexed in I4/mmm, with a = 3.875 Å, c = 12.558 Å, as DFT relaxed it. It started from the Crystallography Open Database's entry 1517788, which PET-MAD relaxed first."], "structure_relaxed_by_PET_MAD": {"cell_angstrom": [[3.875, 3.875, 0.0], [-7.75, 11.625, 0.0], [0.0, 0.0, 30.973]], "elements": ["O", "O", "O", "O", "O", "Sr", "Sr", "Sr", "Sr", "Sr", "Ti", "Ti", "Ti", "Ti", "Ti", "O", "O", "O", "O", "O", "O", "O", "O", "O", "O", "Sr", "Sr", "Sr", "Sr", "Sr", "O", "O", "O", "O", "O", "O", "O", "O", "O", "O", "Sr", "Sr", "Sr", "Sr", "Sr", "Ti", "Ti", "Ti", "Ti", "Ti", "O", "O", "O", "O", "O", "O", "O", "O", "O", "O", "Sr", "Sr", "Sr", "Sr", "Sr", "O", "O", "O", "O", "O", "Ir", "Ir", "Ir", "Ir", "Ir", "Ir", "Ir", "Ir", "Ir", "Ir", "Ir", "Ir", "Ir", "Ir", "Ir", "Ir", "Ir", "Ir", "Ir", "Ir", "Ir", "Ir", "Ir", "Ir", "Ir", "Ir", "Ir", "Ir", "Ir", "Ir", "Ir", "Ir", "Ir", "Ir", "Ir", "Ir", "Ir", "Ir", "Ir", "Ir", "Ir", "Ir", "Ir", "Ir", "Ir", "Ir", "Ir", "Ir"], "positions_angstrom": [[-3.874, 7.753, 5.5], [-3.874, 11.628, 5.5], [0.001, 0.003, 5.5], [0.001, 3.878, 5.5], [0.001, 7.753, 5.5], [-1.941, 9.684, 5.659], [-5.816, 9.684, 5.659], [-5.816, 13.558, 5.659], [1.934, 5.809, 5.659], [-1.941, 5.809, 5.659], [-3.876, 7.748, 7.447], [-3.876, 11.623, 7.447], [-3.876, 15.498, 7.447], [-0.001, 3.873, 7.447], [-0.001, 7.748, 7.447], [-1.939, 7.747, 7.456], [-1.939, 11.622, 7.456], [-5.814, 11.622, 7.456], [1.936, 3.872, 7.456], [-1.939, 3.872, 7.456], [-3.879, 9.686, 7.457], [-3.879, 13.561, 7.457], [-0.004, 1.936, 7.457], [-0.004, 5.811, 7.457], [-0.004, 9.686, 7.457], [-1.938, 9.687, 9.307], [-5.812, 9.687, 9.307], [1.938, 1.938, 9.307], [1.938, 5.812, 9.307], [-1.938, 5.812, 9.307], [-3.875, 7.75, 9.466], [-3.875, 11.625, 9.466], [0.0, 0.0, 9.466], [0.0, 3.875, 9.466], [0.0, 7.75, 9.466], [-1.935, 9.688, 11.764], [-5.876, 9.762, 11.793], [1.931, 1.936, 11.797], [2.029, 5.732, 11.798], [-1.925, 5.804, 11.762], [-3.861, 7.735, 11.96], [-3.813, 11.561, 11.964], [0.005, -0.003, 11.971], [-0.055, 3.931, 11.965], [-0.009, 7.76, 11.961], [-1.93, 9.677, 13.831], [-5.797, 9.668, 13.858], [1.942, 1.933, 13.626], [1.93, 5.822, 13.862], [-1.94, 5.814, 13.828], [-3.877, 9.69, 13.762], [-3.915, 13.563, 13.88], [0.06, 1.931, 13.918], [0.018, 5.799, 13.756], [0.008, 9.683, 13.793], [-1.93, 7.747, 13.794], [-1.937, 11.63, 13.756], [-5.811, 11.67, 13.896], [1.955, 3.822, 13.9], [-1.922, 3.862, 13.763], [-3.855, 7.72, 15.728], [-3.845, 11.588, 15.72], [3.877, 3.86, 15.705], [-0.026, 3.912, 15.724], [-0.01, 7.756, 15.727], [-1.948, 9.712, 15.707], [-5.779, 9.648, 15.721], [-5.72, 13.565, 16.272], [1.897, 5.843, 15.724], [-1.907, 5.795, 15.706], [0.128, 9.683, 18.879], [0.82, 7.066, 18.894], [-6.31, 16.108, 18.87], [-3.742, 15.505, 18.879], [-3.146, 12.942, 18.876], [-2.447, 10.338, 18.859], [2.069, 11.633, 18.879], [2.711, 9.052, 18.863], [-4.348, 18.08, 18.876], [-1.837, 17.4, 18.205], [-1.177, 14.898, 18.885], [-0.549, 12.316, 18.901], [0.578, 11.188, 21.078], [1.227, 8.602, 21.08], [-5.868, 17.637, 21.092], [-3.275, 17.007, 21.072], [-2.657, 14.423, 21.09], [-2.012, 11.827, 21.077], [-1.355, 9.248, 21.076], [3.164, 10.541, 21.078], [-3.935, 19.581, 21.053], [-5.237, 15.049, 21.072], [-0.72, 16.366, 21.063], [-0.06, 13.78, 21.081], [1.023, 12.68, 23.259], [1.669, 10.097, 23.259], [2.315, 7.514, 23.259], [-2.852, 18.493, 23.259], [-2.206, 15.91, 23.259], [-1.56, 13.326, 23.259], [-0.914, 10.743, 23.259], [-0.268, 8.16, 23.259], [0.377, 5.576, 23.259], [-4.789, 16.555, 23.259], [-4.143, 13.972, 23.259], [-3.498, 11.389, 23.259], [0.162, 9.666, 25.473], [0.808, 7.083, 25.473], [-6.296, 16.125, 25.473], [-3.713, 15.479, 25.473], [-3.067, 12.896, 25.473], [-2.421, 10.312, 25.473], [2.1, 11.604, 25.473], [2.746, 9.021, 25.473], [-4.359, 18.062, 25.473], [-1.775, 17.416, 25.473], [-1.13, 14.833, 25.473], [-0.484, 12.25, 25.473]]}, "structure_relaxed_by_DFT": {"cell_angstrom": [[3.875, 3.875, 0.0], [-7.75, 11.625, 0.0], [0.0, 0.0, 30.973]], "elements": ["O", "O", "O", "O", "O", "Sr", "Sr", "Sr", "Sr", "Sr", "Ti", "Ti", "Ti", "Ti", "Ti", "O", "O", "O", "O", "O", "O", "O", "O", "O", "O", "Sr", "Sr", "Sr", "Sr", "Sr", "O", "O", "O", "O", "O", "O", "O", "O", "O", "O", "Sr", "Sr", "Sr", "Sr", "Sr", "Ti", "Ti", "Ti", "Ti", "Ti", "O", "O", "O", "O", "O", "O", "O", "O", "O", "O", "Sr", "Sr", "Sr", "Sr", "Sr", "O", "O", "O", "O", "O", "Ir", "Ir", "Ir", "Ir", "Ir", "Ir", "Ir", "Ir", "Ir", "Ir", "Ir", "Ir", "Ir", "Ir", "Ir", "Ir", "Ir", "Ir", "Ir", "Ir", "Ir", "Ir", "Ir", "Ir", "Ir", "Ir", "Ir", "Ir", "Ir", "Ir", "Ir", "Ir", "Ir", "Ir", "Ir", "Ir", "Ir", "Ir", "Ir", "Ir", "Ir", "Ir", "Ir", "Ir", "Ir", "Ir", "Ir", "Ir"], "positions_angstrom": [[-3.874, 7.753, 5.5], [-3.874, 11.628, 5.5], [0.001, 0.003, 5.5], [0.001, 3.878, 5.5], [0.001, 7.753, 5.5], [-1.941, 9.684, 5.659], [-5.816, 9.684, 5.659], [-5.816, 13.558, 5.659], [1.934, 5.809, 5.659], [-1.941, 5.809, 5.659], [-3.876, 7.748, 7.447], [-3.876, 11.623, 7.447], [-3.876, 15.498, 7.447], [-0.001, 3.873, 7.447], [-0.001, 7.748, 7.447], [-1.939, 7.747, 7.456], [-1.939, 11.622, 7.456], [-5.814, 11.622, 7.456], [1.936, 3.872, 7.456], [-1.939, 3.872, 7.456], [-3.879, 9.686, 7.457], [-3.879, 13.561, 7.457], [-0.004, 1.936, 7.457], [-0.004, 5.811, 7.457], [-0.004, 9.686, 7.457], [-1.938, 9.687, 9.307], [-5.812, 9.687, 9.307], [1.938, 1.938, 9.307], [1.938, 5.812, 9.307], [-1.938, 5.812, 9.307], [-3.875, 7.75, 9.466], [-3.875, 11.625, 9.466], [0.0, 0.0, 9.466], [0.0, 3.875, 9.466], [0.0, 7.75, 9.466], [-1.937, 9.685, 11.768], [-5.886, 9.771, 11.787], [1.925, 1.939, 11.748], [2.024, 5.734, 11.792], [-1.941, 5.815, 11.766], [-3.857, 7.735, 11.936], [-3.814, 11.563, 11.927], [0.0, 0.001, 11.925], [-0.061, 3.936, 11.928], [-0.017, 7.77, 11.937], [-1.935, 9.688, 13.808], [-5.806, 9.682, 13.813], [1.938, 1.938, 13.562], [1.932, 5.82, 13.818], [-1.94, 5.818, 13.806], [-3.888, 9.696, 13.744], [-3.929, 13.568, 13.845], [0.056, 1.934, 13.878], [0.014, 5.808, 13.733], [0.001, 9.688, 13.794], [-1.937, 7.753, 13.795], [-1.941, 11.64, 13.732], [-5.817, 11.681, 13.864], [1.943, 3.82, 13.862], [-1.929, 3.862, 13.742], [-3.882, 7.757, 15.657], [-3.854, 11.613, 15.648], [3.876, 3.866, 15.653], [-0.02, 3.904, 15.646], [0.003, 7.747, 15.656], [-1.982, 9.746, 15.705], [-5.821, 9.674, 15.69], [-5.732, 13.571, 16.393], [1.914, 5.814, 15.698], [-1.884, 5.77, 15.698], [0.131, 9.689, 18.767], [0.796, 7.086, 18.783], [-6.327, 16.143, 18.755], [-3.741, 15.502, 18.772], [-3.091, 12.935, 18.755], [-2.444, 10.326, 18.73], [2.065, 11.628, 18.768], [2.701, 9.056, 18.735], [-4.391, 18.084, 18.763], [-1.811, 17.425, 18.328], [-1.177, 14.849, 18.763], [-0.534, 12.291, 18.782], [0.576, 11.183, 20.953], [1.224, 8.599, 20.953], [-5.872, 17.632, 20.967], [-3.278, 17.005, 20.933], [-2.661, 14.419, 20.96], [-2.018, 11.821, 20.946], [-1.36, 9.246, 20.951], [3.16, 10.536, 20.951], [-3.941, 19.576, 20.918], [-5.244, 15.041, 20.93], [-0.725, 16.362, 20.914], [-0.063, 13.777, 20.947], [1.018, 12.676, 23.135], [1.664, 10.093, 23.135], [2.31, 7.509, 23.135], [-2.857, 18.488, 23.135], [-2.211, 15.905, 23.135], [-1.565, 13.322, 23.135], [-0.919, 10.739, 23.135], [-0.273, 8.155, 23.135], [0.372, 5.572, 23.135], [-4.794, 16.551, 23.135], [-4.148, 13.968, 23.135], [-3.502, 11.384, 23.135], [0.157, 9.662, 25.349], [0.803, 7.079, 25.349], [-6.301, 16.12, 25.349], [-3.718, 15.475, 25.349], [-3.072, 12.891, 25.349], [-2.426, 10.308, 25.349], [2.095, 11.6, 25.349], [2.74, 9.016, 25.349], [-4.364, 18.058, 25.349], [-1.78, 17.412, 25.349], [-1.134, 14.829, 25.349], [-0.489, 12.245, 25.349]]}, "notes_on_the_results": {"warnings": ["This interface has reacted: the film has pulled 1 O out of place, breaking each one's shortest bond to the ceramic. So these works are not those of an intact interface.", "The ceramic's top, from which the height is taken, is at its highest O, and 0.67 Å above the bare face's. Of the atoms in its outer 1 Å, 1 of 5 O has risen by 0.67 Å and 2 of 5 Sr have risen by 0.10 Å. The rest have kept their heights within 0.1 Å."]}, "run_times": ["search of a film's placings with PET-MAD (118 atoms): 65 s on 16 vCPUs (Intel Xeon).", "r²SCAN+rVV10 relaxation of a slab, 5 runs (48 to 118 atoms): 65 to 1,152 s each on 16 vCPUs (AMD EPYC, Intel Xeon).", "r²SCAN+rVV10 levels of a slab (118 atoms): 122 s on 16 vCPUs (Intel Xeon)."]}